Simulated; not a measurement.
{"material": "amorphous Al₅₆Hf₄₄ oxynitride with 5% N", "family": "amorphous high-κ oxides", "design": {"base": "Al", "second": "Hf", "second_percent": 44, "third": null, "third_percent": 0, "fourth": null, "fourth_percent": 0, "nitrogen": 5}, "nominal_atomic_percent": {"Al": 20.91, "Hf": 16.43, "N": 3.13, "O": 59.53}, "method": "One cell of this glass, which learned potentials quenched from the melt and DFT then relaxed. One cell's values scatter about the glass's. Springs kept the hot anions from pairing. So fast a quench leaves more disorder than a real glass has, and the composition may really crystallise or unmix. VASP then calculated the cells in r²SCAN+rVV10 at one k-point, without spin. A cell counts as relaxed if no force is over 0.15 eV/Å. A learned potential proposes how the ions follow a strain or a field, and directions in which it slides are pinned. That can leave one cell's modulus a fifth too high. The moduli are Voigt's averages, an upper bound. Neighbours are counted within 1.32 times the cation's usual distance to its three nearest anions, and their means are over the cations. The mean bond length averages each kind of bond's median. The formation energy is from the elements' crystals and molecules, whose runs had their own cutoff and k-meshes, with no correction. The electrons' responses are plain r²SCAN's. The spectrum is of independent electrons on a finer mesh, with the empty bands raised by HSE06's shift. Tauc's line is fitted where α is 30,000 to 200,000 per cm, and no gap is given where it ends well below the cells' lowest transitions. The index is at 633 nm, from ε∞ in a finite field, with that spectrum's dispersion.", "check_against_measurements": {"summary": "Against measurements on dense films and bulk glasses of oxides and oxynitrides, this method's mean error, and its root-mean-square error in a change, were: density 1% low and 5% (45 cases); Young's modulus 18% low and 21% (29 cases); index 1% high and 3% (34 cases); dielectric constant κ 3% low and 37% (76 cases); Tauc gap 13% low and 23% (31 cases, and 1 with no value). Over amorphous materials of all sorts, they were 1% high and 2% for 50 bond lengths, and 1% high and 13% for 53 coordination numbers. No formation energy or thermal conductivity was compared.", "properties": {"density": {"bar": "met", "least_change_taken_as_resolved": "12%"}, "Young's modulus": {"bar": "missed, with an error in a change of 21% (23% among films), against a bar of 11% and 64% for predicting no change", "least_change_taken_as_resolved": "26%"}, "refractive index": {"bar": "missed, with an error in a change of 4.1% among films, against a bar of 3.5% and 19% for predicting no change", "least_change_taken_as_resolved": "7%"}, "dielectric constant κ": {"bar": "missed, with an error in a change of 37% (45% among films), against a bar of 15% and 90% for predicting no change", "least_change_taken_as_resolved": "57%"}, "Tauc gap": {"bar": "missed, with an error in a change of 23%, against a bar of 9% and 39% for predicting no change", "least_change_taken_as_resolved": "26%"}, "mean bond length": {"bar": "missed, with an error in a change of 2.7% among films, against a bar of 2% and 22% for predicting no change", "least_change_taken_as_resolved": "4%"}, "mean coordination number": {"bar": "missed, with an error in a change of 13% (15% among films), against a bar of 10% and 69% for predicting no change", "least_change_taken_as_resolved": "17%"}}}, "atoms_in_the_cell": {"Al": 21, "Hf": 16, "N": 3, "O": 59}, "density_g_per_cm3": 6.216, "youngs_modulus_gpa": 147.406, "mean_coordination": 5.27, "mean_bond_length_angstrom": 1.968, "formation_energy_ev_per_atom": -3.321, "static_dielectric_constant": 13.008, "refractive_index": 1.885, "tauc_gap_ev": 5.535, "bulk_modulus_gpa": 123.006, "shear_modulus_gpa": 56.683, "electronic_dielectric_constant": 3.47, "hse06_gap_between_levels_at_gamma_ev": 5.37, "failures": [], "structure_from_the_learned_potential": {"cubic_cell_side_angstrom": 10.579, "positions_angstrom": {"Al": [[5.738, 6.915, 6.249], [6.113, 3.375, 5.43], [6.778, 4.462, 8.149], [5.814, 6.02, 3.822], [2.977, 6.371, 4.296], [8.516, 8.613, 6.111], [7.761, 9.118, 9.671], [0.199, 7.29, 4.704], [2.505, 0.846, 10.379], [4.839, 1.777, 1.907], [2.297, 3.536, 1.183], [8.356, 4.064, 10.489], [4.859, 10.411, 9.648], [5.324, 4.317, 0.156], [2.776, 10.404, 7.352], [7.525, 1.417, 8.905], [8.422, 5.837, 4.253], [4.151, 3.972, 3.235], [7.68, 3.273, 2.356], [6.936, 7.894, 1.757], [4.267, 9.611, 1.966]], "Hf": [[1.154, 9.005, 1.945], [0.169, 0.159, 4.478], [9.836, 10.371, 8.049], [9.375, 6.746, 9.889], [10.145, 1.184, 0.522], [7.097, 0.182, 3.529], [8.634, 2.261, 5.8], [0.516, 5.637, 1.901], [3.343, 0.6, 4.528], [4.793, 7.539, 8.802], [6.294, 10.442, 6.723], [1.521, 5.739, 7.281], [3.574, 6.597, 1.178], [1.515, 8.362, 9.423], [1.433, 3.206, 4.862], [3.729, 2.965, 7.766]], "N": [[4.192, 0.451, 0.681], [4.148, 3.462, 1.322], [8.175, 0.965, 7.265]], "O": [[2.14, 5.237, 0.602], [1.236, 3.896, 2.607], [1.52, 2.13, 0.515], [5.308, 3.713, 9.085], [4.562, 6.86, 4.94], [1.738, 6.903, 5.516], [8.227, 0.231, 10.049], [0.26, 8.762, 3.782], [2.931, 4.6, 4.437], [10.074, 6.106, 3.534], [1.563, 1.429, 3.784], [10.573, 1.9, 5.782], [4.892, 3.824, 6.495], [8.049, 5.421, 9.156], [0.346, 7.46, 0.712], [9.902, 9.682, 6.104], [5.06, 10.479, 3.341], [7.764, 3.066, 9.192], [4.04, 2.216, 3.487], [9.769, 8.799, 9.402], [10.483, 0.026, 2.162], [7.471, 3.795, 6.569], [6.937, 6.154, 5.258], [8.984, 2.723, 1.125], [7.256, 6.56, 2.883], [4.329, 0.227, 6.361], [5.795, 4.182, 3.899], [1.232, 9.705, 8.007], [7.847, 7.712, 0.225], [4.369, 5.769, 2.784], [7.904, 8.988, 7.791], [10.4, 1.333, 9.155], [2.759, 9.728, 2.902], [2.771, 2.292, 6.007], [2.855, 7.067, 8.418], [5.139, 8.081, 1.786], [5.462, 8.451, 7.051], [2.848, 8.296, 0.517], [5.805, 6.058, 7.782], [7.224, 9.429, 5.189], [6.606, 1.844, 2.312], [6.52, 1.616, 5.261], [2.435, 4.291, 8.201], [9.223, 7.113, 5.556], [8.368, 3.99, 3.857], [1.299, 10.142, 0.103], [2.999, 1.217, 8.691], [4.926, 6.076, 10.392], [5.948, 9.005, 9.774], [6.924, 4.261, 1.002], [3.635, 9.417, 8.759], [0.33, 6.68, 8.554], [1.958, 10.262, 5.674], [9.676, 5.148, 0.539], [7.539, 9.436, 2.242], [0.525, 4.549, 6.055], [2.041, 6.921, 2.794], [5.867, 0.823, 8.598], [8.852, 1.013, 4.14]]}}, "structure_relaxed_by_dft": {"cubic_cell_side_angstrom": 10.56, "positions_angstrom": {"Al": [[5.72, 6.891, 6.247], [6.088, 3.362, 5.418], [6.778, 4.456, 8.147], [5.812, 6.009, 3.816], [2.974, 6.37, 4.292], [8.491, 8.601, 6.102], [7.75, 9.112, 9.659], [0.195, 7.276, 4.709], [2.483, 0.847, 10.36], [4.824, 1.747, 1.925], [2.294, 3.529, 1.176], [8.351, 4.062, 10.483], [4.831, 10.402, 9.614], [5.314, 4.302, 0.157], [2.765, 10.38, 7.323], [7.516, 1.428, 8.877], [8.416, 5.822, 4.267], [4.144, 3.968, 3.231], [7.656, 3.276, 2.368], [6.934, 7.875, 1.757], [4.236, 9.579, 1.932]], "Hf": [[1.145, 8.984, 1.936], [0.161, 0.153, 4.459], [9.819, 10.36, 8.025], [9.364, 6.737, 9.871], [10.121, 1.182, 0.517], [7.086, 0.182, 3.519], [8.629, 2.286, 5.767], [0.521, 5.628, 1.902], [3.336, 0.589, 4.507], [4.794, 7.526, 8.796], [6.289, 10.435, 6.709], [1.514, 5.721, 7.276], [3.568, 6.587, 1.185], [1.519, 8.345, 9.397], [1.434, 3.197, 4.852], [3.728, 2.95, 7.747]], "N": [[4.165, 0.451, 0.674], [4.143, 3.446, 1.323], [8.167, 0.974, 7.236]], "O": [[2.139, 5.23, 0.604], [1.241, 3.884, 2.607], [1.505, 2.132, 0.511], [5.301, 3.694, 9.065], [4.558, 6.857, 4.929], [1.734, 6.886, 5.512], [8.218, 0.246, 10.028], [0.25, 8.732, 3.766], [2.925, 4.599, 4.438], [10.067, 6.083, 3.544], [1.565, 1.429, 3.773], [10.558, 1.888, 5.768], [4.851, 3.831, 6.456], [8.037, 5.424, 9.142], [0.363, 7.439, 0.704], [9.876, 9.664, 6.077], [5.046, 10.484, 3.283], [7.762, 3.07, 9.181], [4.034, 2.22, 3.503], [9.743, 8.788, 9.387], [10.475, 0.038, 2.166], [7.437, 3.789, 6.567], [6.922, 6.137, 5.257], [8.964, 2.72, 1.137], [7.26, 6.544, 2.883], [4.317, 0.217, 6.346], [5.8, 4.17, 3.879], [1.229, 9.682, 7.983], [7.83, 7.703, 0.222], [4.367, 5.755, 2.782], [7.886, 8.997, 7.777], [10.393, 1.336, 9.13], [2.749, 9.698, 2.903], [2.755, 2.276, 6.007], [2.854, 7.039, 8.4], [5.138, 8.061, 1.794], [5.466, 8.43, 7.046], [2.86, 8.303, 0.531], [5.796, 6.037, 7.78], [7.208, 9.417, 5.172], [6.593, 1.844, 2.311], [6.502, 1.605, 5.254], [2.432, 4.273, 8.198], [9.201, 7.101, 5.555], [8.367, 3.966, 3.881], [1.283, 10.121, 0.097], [3.001, 1.199, 8.677], [4.92, 6.058, 10.375], [5.933, 9.004, 9.761], [6.912, 4.257, 1.004], [3.618, 9.386, 8.736], [0.325, 6.675, 8.53], [1.945, 10.237, 5.653], [9.659, 5.142, 0.552], [7.556, 9.411, 2.243], [0.498, 4.537, 6.049], [2.046, 6.911, 2.789], [5.855, 0.831, 8.574], [8.834, 1.024, 4.116]]}}, "run_times": ["melt and quench on the learned potential PET-MAD-S 1.6 (with VASP's single points, to correct its pressure), 5 runs (99 to 102 atoms): 5,836 to 6,720 s each on 4 vCPUs (AMD EPYC).", "r²SCAN+rVV10 relaxation in VASP, 6 runs (99 to 102 atoms): 244 to 546 s each on 16 vCPUs (AMD EPYC, Intel Xeon).", "r²SCAN response to a field in VASP, 4 runs (99 to 102 atoms): 622 to 1,605 s each on 16 vCPUs (AMD EPYC, Intel Xeon).", "r²SCAN+rVV10 force constants in VASP, 4 runs (99 to 102 atoms): 482 to 753 s each on 16 vCPUs (AMD EPYC).", "r²SCAN+rVV10 elastic constants in VASP, 6 runs (99 to 102 atoms): 681 to 1,346 s each on 16 vCPUs (AMD EPYC, Intel Xeon).", "HSE06 levels in VASP, 4 runs (99 to 102 atoms): 141 to 233 s each on 16 vCPUs (AMD EPYC, Intel Xeon).", "r²SCAN optical spectrum in VASP, 4 runs (99 to 102 atoms): 379 to 750 s each on 16 vCPUs (AMD EPYC, Intel Xeon).", "melt and quench on the learned potential PET-MAD-S 1.6 (102 atoms): 3,575 s on 4 vCPUs (Intel Xeon)."]}